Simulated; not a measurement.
{"formula": "ThGeO4", "space_group": "I4_1/amd", "property": "dielectric response", "method": {"name": "r²SCAN perturbation theory, at 0 K", "program": "dft", "known_error": "In our tests against measurements, in r²SCAN, electronic permittivities of main-group and closed-shell compounds were typically 4% too high (65 crystals), and static ones under 20 were 4% off (85, mostly measured at room temperature)."}, "notes": ["The indices and the reflectance, at normal incidence, hold well below the gap and above the vibrations, and the polarisability is by Clausius and Mossotti's relation. A single permittivity is a mean over directions, and the single index and the reflectance follow from the mean electronic permittivity. The principal indices are listed lowest first, and the birefringence is their spread.", "Tensors have x along a and y in the plane of a and b, and a Born tensor is that of the atom at its site's listed position, with a row for each direction of the field.", "The listed frequencies are harmonic, at Γ and transverse, with each degenerate set given once. Stability away from Γ wasn't calculated.", "The values leave out spin–orbit coupling.", "The remaining notes are on the crystal's structure and ground state.", "The gap in r²SCAN is typically 20 to 30% too narrow, by our tests."], "values": {"static_permittivity": 13.7, "electronic_permittivity": 3.72, "ionic_permittivity": 9.95, "refractive_index": 1.93, "principal_refractive_indices": [1.902, 1.902, 1.981], "birefringence": 0.078, "reflectance_below_the_gap": 0.101, "electronic_polarisability_Å3_per_formula_unit": 9.8, "static_permittivity_tensor": [[14.0, 0, 0], [0, 14.0, 0], [0, 0, 13.0]], "electronic_permittivity_tensor": [[3.62, 0, 0], [0, 3.62, 0], [0, 0, 3.92]], "born_charges_e": [{"site": "Th", "mean": 5.6, "tensor": [[5.68, 0, 0], [0, 5.68, 0], [0, 0, 5.45]]}, {"site": "Ge", "mean": 3.56, "tensor": [[3.2, 0, 0], [0, 3.2, 0], [0, 0, 4.27]]}, {"site": "O", "mean": -2.29, "tensor": [[-1.1, 0, 0], [0, -3.34, -0.37], [0, -0.31, -2.43]]}], "infrared_active_frequencies_cm-1": [175, 234, 281, 299, 392, 669, 735], "permittivity_that_each_adds": [4.23, 2.16, 0.07, 1.69, 0.61, 0.93, 0.27], "other_optical_frequencies_cm-1": [107, 107, 113, 167, 191, 201, 235, 242, 321, 369, 397, 446, 494, 705, 766, 817, 827], "highest_polar_longitudinal_frequency_cm-1": 832}, "structure": {"origin_choice": 2, "cell": {"a": 7.258, "c": 6.556}, "sites": [["Th", "4a", 0, 0.75, 0.125], ["Ge", "4b", 0, 0.25, 0.375], ["O", "16h", 0, 0.0682, 0.1981]], "relaxed_in": "r²SCAN", "starting_structure": "a measured one from the Crystallography Open Database"}, "measured": ["The measured refractive index is 1.954, for visible light polarised along c, by polarising microscopy, on a single crystal (Harris and Finch, American Mineralogist, 1972).", "An index that is measured with visible or near-infrared light lies above its long-wavelength limit, and the more so the nearer the light is to the gap."], "ground_state": {"method": "r²SCAN", "program": "dft", "energy_above_hull_meV_per_atom": 0, "magnetic_order": "none"}, "notes_on_the_results": {"notes": ["Of the 9.95 that the ions add to the mean permittivity, 4.23 comes from the vibration at 175 cm⁻¹ (kinetic energy 37% Th, 33% O and 31% Ge), 2.16 from that at 234 cm⁻¹ (47% O, 35% Th and 18% Ge) and 1.69 from that at 299 cm⁻¹ (85% O and 15% Ge). The polar vibrations' mean frequency, weighted by what each adds and taken over inverse squares, is 221 cm⁻¹.", "The lowest optical vibration's kinetic energy is 100% O, and the highest one's 100% O.", "The structure's symmetry forbids piezoelectricity."]}, "run_times": {"this_property": ["r²SCAN DFPT Γ-point phonons, permittivity and Born charges with their ground state (12 atoms, 4×4×4 k-mesh, further k-points of its own for the field's response): 44 s on 4 vCPUs (Intel Xeon 6975P-C)."]}}